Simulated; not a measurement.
{"formula": "Sc4AuC2S", "space_group": "P-6m2", "property": "relaxed structure and formation energy", "method": {"name": "r²SCAN", "program": "dft", "known_error": "On alloys and other crystals with few anions or none in our tests, it missed measured formation enthalpies by 0.05 eV per atom and volumes by 1.5% on average. Its competing phases and elements may have used any of our builds. Put on one zero, their energies agreed within 0.13 meV per atom in nine of ten, but about one magnetic run in fifty ended in another state."}, "notes": ["A learned potential took the relaxation's first steps, and DFT finished it. No distortion of lower symmetry was looked for, except any that an order of spins or orbitals brings, so the crystal may be unstable against one.", "The values with spin–orbit coupling rest on a further run, with no atom moved and the spins started along c. All the others leave it out.", "The hull is built from a list of measured and predicted phases of these elements, in the same method. Most of those were relaxed by a learned potential and then loosely by DFT, which in a few left the potential's cell as it was.", "In our tests the cohesive energies of 22 transition metals missed by 0.4 eV per atom on average, and a compound carries its elements' errors in proportion.", "The states at the Fermi level are averaged over about 0.1 eV.", "A label such as Sc1 counts that element's sites, in the structure's order.", "Our list of phases has no other structure of this formula, so none was compared."], "caution": "Some of these results are doubtful; see the notes after them.", "structure": {"cell": {"a": 3.428, "c": 12.628}, "sites": [["Sc", "2g", 0, 0, 0.3609], ["Sc", "2h", "1/3", "2/3", 0.1694], ["Au", "1a", 0, 0, 0], ["C", "2i", "2/3", "1/3", 0.2626], ["S", "1d", "1/3", "2/3", 0.5]], "relaxed_in": "r²SCAN", "before_relaxation": {"source": "a calculated one from the Open Quantum Materials Database", "space_group": "P-6m2", "cell": {"a": 3.434, "c": 12.663}, "sites": [["Sc", "2g", 0, 0, 0.3614], ["Sc", "2h", "1/3", "2/3", 0.1707], ["Au", "1a", 0, 0, 0], ["C", "2i", "2/3", "1/3", 0.2619], ["S", "1d", "1/3", "2/3", 0.5]]}}, "values": {"formation_energy_eV_per_atom": -1.124, "energy_above_hull_meV_per_atom": 19, "cohesive_energy_eV_per_atom": 5.84, "band_gap_eV": 0.0, "states_at_fermi_level_per_eV_per_atom": 0.29, "unenhanced_sommerfeld_coefficient_mJ_per_K2_per_mol_of_atoms": 0.69, "density_g_per_cm3": 5.59, "volume_Å3_per_atom": 16.06, "magnetic_order": "ferromagnetic", "kind_of_order_is_decided_in_this_method": false, "net_moment_μB_per_formula_unit": 0.56, "formation_energy_with_spin_orbit_eV_per_atom": -1.125, "band_gap_with_spin_orbit_eV": 0.0, "states_at_fermi_level_with_spin_orbit_per_eV_per_atom": 0.32, "dimensions_of_bonding": 3, "is_polar": false, "nearest_neighbours_Å": {"Sc–C": 2.3, "Sc–S": 2.65, "Sc–Au": 2.91}, "neighbours": {"Sc1": "3 C at 2.34 Å, 3 S at 2.65 Å and 10 Sc (3 at 3.12, 6 at 3.43 and 1 at 3.51 Å) [ScC₃S₃ octahedron, angles 81 to 94°]", "Sc2": "3 C at 2.30 Å, 3 Au at 2.91 Å and 9 Sc (3 at 3.12 and 6 at 3.43 Å)", "Au": "6 Sc at 2.91 Å and 6 Au at 3.43 Å", "C": "6 Sc (3 at 2.30 and 3 at 2.34 Å)", "S": "6 Sc at 2.65 Å"}, "lowest_mixture_of_other_formulas": [{"formula": "Sc2CS", "space_group": "R-3m", "share_of_atoms": 0.5, "formation_energy_eV_per_atom": -1.551, "structure_is_from": "Alexandria"}, {"formula": "Sc4C3", "space_group": "I-43d", "share_of_atoms": 0.25, "formation_energy_eV_per_atom": -0.641, "structure_is_from": "the Materials Project"}, {"formula": "ScAu2", "space_group": "I4/mmm", "share_of_atoms": 0.161, "formation_energy_eV_per_atom": -0.874, "structure_is_from": "the Materials Project"}, {"formula": "Sc3AuC", "space_group": "Pnma", "share_of_atoms": 0.089, "formation_energy_eV_per_atom": -0.76, "structure_is_from": "OQMD"}], "energy_above_that_mixture_meV_per_atom": 19}, "notes_on_the_results": {"notes": ["Through its 3 C and 3 S, Sc1 shares a face with 1 Sc, edges with 9 Sc, and corners with 9 Sc (Sc–C/S–Sc 136 to 179°). Through its 3 C, Sc2 shares edges with 3 Sc, and corners with 9 Sc (Sc–C–Sc 96 to 179°). That count leaves out Au.", "The formation energy is relative to hcp Sc (ferromagnetic in r²SCAN, unlike the real metal; the moments lower that metal by about 40 meV per Sc atom), fcc Au, graphite and orthorhombic S₈.", "The magnetic order is undecided, since a rougher run with opposed spins, which are slight within the atomic spheres, ended near or below parallel spins and wasn't followed up. DFT often gives a metal weak moments that the real one lacks, so this one's may not be real.", "Its electrons could fill whole bands, but these overlap the next by at least 1.38 eV."]}, "run_times": {"relaxation_and_ground_state": ["The learned potential PET-MAD, first guess at the structure, which DFT may not use (8 atoms): 11 s on 4 vCPUs (AMD EPYC).", "r²SCAN single point, 7 runs (8 atoms): from 11 s (98 k-points, spin-polarised) to 39 s (900 k-points, spin-polarised) on 4 vCPUs (AMD EPYC), summing to 2.5 min.", "r²SCAN single point, 3 runs (16 atoms, 288 k-points, spin-polarised, light settings): 15 to 34 s each on 16 vCPUs (AMD EPYC), summing to 81 s.", "r²SCAN relaxation (8 atoms, 363 k-points, spin-polarised, 5 steps): 14 s on 16 vCPUs (AMD EPYC).", "r²SCAN relaxation (8 atoms, 363 k-points, 5 steps): 16 s on 4 vCPUs (AMD EPYC).", "r²SCAN single point with band energies (8 atoms, 900 k-points, bands at 180 k-points, spin-polarised): 24 s on 16 vCPUs (AMD EPYC).", "r²SCAN single point with density of states (8 atoms, 243 k-points, 1,944-point k-mesh for the density of states, spin-polarised): 12 s on 16 vCPUs (AMD EPYC).", "r²SCAN+SOC single point with density of states (8 atoms, 243 k-points, 1,944-point k-mesh for the density of states): 28 s on 16 vCPUs (AMD EPYC).", "Together these used 54 vCPU-minutes."]}}